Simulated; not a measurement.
{"formula": "AgCrHfS4", "space_group": "P2/m", "property": "relaxed structure and formation energy", "method": {"name": "r²SCAN", "program": "dft", "known_error": "On compounds other than oxides and halides in our tests, it missed measured formation enthalpies by 0.06 eV per atom and volumes by 1.6% on average. Its competing phases and elements may have used any of our builds. Put on one zero, their energies agreed within 0.13 meV per atom in nine of ten, but about one magnetic run in fifty ended in another state."}, "notes": ["The values with spin–orbit coupling rest on a further run, with no atom moved and the spins started along c. All the others leave it out.", "The hull is built from a list of measured and predicted phases of these elements, in the same method. Most of those were relaxed by a learned potential and then loosely by DFT, which in a few left the potential's cell as it was.", "In our tests the cohesive energies of 22 transition metals missed by 0.4 eV per atom on average, and a compound carries its elements' errors in proportion.", "A label such as Ag1 counts that element's sites, in the structure's order.", "Its gap is called direct or indirect in the zone of the magnetic cell, which is twice as large as the crystal's primitive cell and folds its bands.", "r²SCAN can choose the wrong magnetic order, or give one to a crystal that really has none."], "caution": "Some of these results are doubtful; see the notes after them.", "values": {"formation_energy_eV_per_atom": -1.171, "energy_above_hull_meV_per_atom": 28, "cohesive_energy_eV_per_atom": 4.68, "band_gap_eV": 1.17, "gap_is_direct": false, "least_direct_gap_eV": 1.26, "density_g_per_cm3": 5.42, "volume_Å3_per_atom": 20.41, "magnetic_order": "antiferromagnetic", "kind_of_order_is_decided_in_this_method": true, "net_moment_μB_per_formula_unit": 0.0, "formation_energy_with_spin_orbit_eV_per_atom": -1.169, "band_gap_with_spin_orbit_eV": 1.17, "dimensions_of_bonding": 3, "is_polar": false, "nearest_neighbours_Å": {"Cr–S": 2.43, "Ag–S": 2.52, "Hf–S": 2.52}, "neighbours": {"Ag1": "6 S (2 at 2.65 and 4 at 2.77 Å) [AgS₆ octahedron, angles 79 to 101°]", "Ag2": "6 S (2 at 2.52 and 4 at 2.97 Å, the nearest two 180° apart) and 2 Hf at 3.31 Å [AgS₆ octahedron, uneven bonds, angles 75 to 105°]", "Cr": "6 S at 2.43 to 2.48 Å [CrS₆ octahedron, angles 85 to 96°]", "Hf": "6 S (2 at 2.52, 2 at 2.53 and 2 at 2.55 Å) and 1 Ag at 3.31 Å [HfS₆ octahedron, angles 85 to 94°]", "S1": "1 Cr at 2.44 Å, 2 Hf at 2.55 Å and 2 Ag at 2.97 Å", "S2": "1 Cr at 2.48 Å, 2 Hf at 2.52 Å and 1 Ag at 2.65 Å", "S3": "2 Cr at 2.46 Å, 1 Hf at 2.53 Å and 2 Ag at 2.77 Å", "S4": "2 Cr at 2.43 Å, 1 Ag at 2.52 Å and 1 Hf at 2.53 Å"}, "shortest_distances_of_other_pairs_Å": {"Ag–Cr": 3.26, "Cr–Hf": 3.5, "Ag–Ag": 3.6, "Cr–Cr": 3.6, "Hf–Hf": 3.6}, "lowest_mixture_of_other_formulas": [{"formula": "AgCrS2", "space_group": "R-3m", "share_of_atoms": 0.571, "formation_energy_eV_per_atom": -0.744, "structure_is_by_analogy": true}, {"formula": "HfS2", "space_group": "P-3m1", "share_of_atoms": 0.429, "formation_energy_eV_per_atom": -1.804, "structure_is_from": "the Materials Project"}], "energy_above_that_mixture_meV_per_atom": 28}, "structure": {"cell": {"a": 6.128, "b": 3.604, "c": 12.964, "beta": 86.31}, "sites": [["Ag", "1a", 0, 0, 0], ["Ag", "1h", 0.5, 0.5, 0.5], ["Cr", "2m", 0.0385, 0, 0.7478], ["Hf", "2n", 0.5268, 0.5, 0.7541], ["S", "2m", 0.2788, 0, 0.3569], ["S", "2m", 0.3437, 0, 0.8648], ["S", "2n", 0.1309, 0.5, 0.1461], ["S", "2n", 0.2011, 0.5, 0.6432]], "relaxed_in": "r²SCAN", "before_relaxation": {"source": "a calculated one from the Materials Project", "space_group": "P2/m", "cell": {"a": 6.1, "b": 3.611, "c": 12.931, "beta": 91.19}, "sites": [["Ag", "1a", 0, 0, 0], ["Ag", "1h", 0.5, 0.5, 0.5], ["Cr", "2m", 0.0142, 0, 0.7452], ["Hf", "2n", 0.4874, 0.5, 0.7532], ["S", "2m", 0.325, 0, 0.3575], ["S", "2m", 0.3341, 0, 0.8667], ["S", "2n", 0.1409, 0.5, 0.15], ["S", "2n", 0.153, 0.5, 0.6382]]}}, "notes_on_the_results": {"notes": ["DFT reaches this structure both by itself and after a learned potential has taken the relaxation's first steps. No distortion of lower symmetry was looked for, except any that an order of spins or orbitals brings, so the crystal may be unstable against one.", "Through its 6 S, Ag1 shares faces with 2 Cr, edges with 2 Ag, and corners with 4 Cr and 8 Hf. Through its 6 S, Ag2 shares faces with 2 Hf, edges with 2 Ag, and corners with 8 Cr and 4 Hf. Through its 6 S, Cr shares a face with 1 Ag, edges with 2 Cr and 4 Hf, and corners with 6 Ag. Through its 6 S, Hf shares a face with 1 Ag, edges with 4 Cr and 2 Hf, and corners with 6 Ag.", "The formation energy is relative to fcc Ag, antiferromagnetic bcc Cr, hcp Hf and orthorhombic S₈.", "Another structure of this formula, one from the Materials Project in space group Imma, lies 24 meV per atom below the crystal. That structure has a formation energy of −1.195 eV per atom and 20.4 Å³ per atom, and is listed with 14 atoms in its primitive cell. On its own mesh of k-points, that structure's gap is 1.1 eV in r²SCAN (a full calculation may find another magnetic order, and a gap that differs by about 1 eV).", "The AgCrS₂ in the mixture lies 14 meV per atom below a measured form, which is in space group R3m (COD 1534298).", "Without a U, the gap in r²SCAN of a compound with moments on an open d shell can be several times too narrow."]}, "run_times": {"relaxation_and_ground_state": ["The learned potential PET-OMat, first guess at the structure, which DFT may not use (14 atoms): 10 s on 4 vCPUs (Intel Xeon).", "r²SCAN single point, 10 runs (14 atoms): from 11 s (32 k-points, light settings) to 26 s (48 k-points, spin-polarised, light settings) on 4 vCPUs (AMD EPYC), summing to 3.2 min.", "r²SCAN single point, 18 runs (spin-polarised): from 8 s (28 atoms, 20 k-points, light settings) to 35 s (28 atoms, 72 k-points) on 16 vCPUs, summing to 4.4 min.", "r²SCAN relaxation, 2 runs (14 atoms, spin-polarised): 12 s (24 k-points, 6 steps) and 26 s (70 k-points, 8 steps) on 16 vCPUs (AMD EPYC).", "r²SCAN single point with band energies, 4 runs (28 atoms, spin-polarised): from 14 s (12 k-points, bands at 13 k-points) to 88 s (72 k-points, bands at 66 k-points) on 16 vCPUs (AMD EPYC), summing to 3.1 min.", "r²SCAN+SOC single point with band energies (28 atoms, 12 k-points, bands at 13 k-points): 53 s on 16 vCPUs (AMD EPYC).", "Together these used 2.6 vCPU-hours."]}}